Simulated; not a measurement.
{"material": "amorphous Fe₇₆Co₁₃Ta₁₁", "nominal_atomic_percent": {"Co": 13.0, "Fe": 76.0, "Ta": 11.0}, "how_its_cells_were_made": "The learned potential PET-OMat-S 1.0 cooled 4 melts of about 100 atoms (starting temperature 1600 to 1800 K) at 12 to 120 K/ps, with its pressure corrected to DFT's, to 45% of their starting temperature, and then to 300 K in a few ps. VASP, in r²SCAN at one k-point, with collinear spin from a ferromagnetic start, then relaxed each glass's atoms and volume at 0 K. So fast a quench leaves more disorder than a real glass has, and the composition may really crystallise or unmix.", "cell": "Number 1 of 3. One cell's values scatter about the glass's.", "atoms_in_the_cell": {"Co": 13, "Fe": 76, "Ta": 11}, "structure": {"method": "A learned potential's quench, relaxed in r²SCAN by VASP.", "cubic_cell_side_angstrom": 10.778, "positions_angstrom": {"Co": [[6.63, 3.27, 1.14], [2.61, 1.55, 4.1], [2.55, 5.39, 9.79], [8.26, 3.38, 7.06], [4.77, 8.06, 4.4], [1.08, 9.54, 9.67], [4.1, 9.38, 6.64], [5.82, 4.92, 2.78], [1.16, 4.58, 1.28], [6.12, 2.0, 9.8], [8.05, 8.18, 9.0], [0.05, 6.75, 5.83], [7.31, 7.99, 0.52]], "Fe": [[4.57, 5.11, 5.26], [5.14, 4.22, 9.77], [10.67, 0.13, 0.83], [0.92, 8.8, 4.21], [3.03, 10.25, 8.55], [8.36, 1.85, 10.74], [4.7, 0.1, 10.26], [1.04, 7.14, 10.16], [8.88, 6.31, 10.35], [3.97, 4.63, 1.1], [6.25, 0.97, 1.38], [0.34, 2.38, 2.91], [7.45, 1.1, 6.07], [8.08, 6.35, 2.15], [10.11, 1.59, 7.0], [6.66, 1.86, 3.59], [9.08, 5.65, 7.99], [10.44, 4.69, 3.66], [10.53, 6.42, 1.42], [9.29, 6.97, 4.15], [10.05, 0.2, 3.23], [3.84, 0.23, 1.96], [7.98, 4.2, 3.19], [7.91, 1.55, 8.4], [7.69, 4.05, 9.43], [1.21, 6.61, 3.42], [9.91, 2.93, 9.02], [0.28, 10.38, 7.54], [3.04, 10.03, 4.67], [6.61, 6.36, 8.99], [1.2, 8.75, 1.29], [2.36, 2.33, 1.75], [8.69, 5.09, 5.45], [5.2, 7.18, 6.84], [5.4, 10.38, 3.64], [5.58, 9.39, 1.19], [2.92, 7.2, 5.54], [1.61, 3.42, 7.75], [1.86, 5.05, 5.57], [6.58, 5.51, 0.5], [1.05, 1.31, 8.97], [3.62, 5.95, 3.33], [5.92, 2.92, 7.49], [6.65, 5.19, 6.99], [3.39, 3.14, 5.87], [8.0, 7.39, 6.69], [3.33, 8.86, 0.06], [8.69, 1.97, 2.21], [5.27, 7.09, 1.91], [10.48, 4.25, 6.67], [4.49, 6.68, 10.28], [1.57, 10.73, 2.66], [5.79, 0.31, 7.88], [7.16, 10.43, 9.95], [0.03, 2.46, 0.43], [8.21, 10.01, 7.59], [2.58, 6.67, 1.27], [2.9, 7.73, 8.4], [0.06, 4.92, 9.81], [1.61, 8.85, 6.55], [4.32, 2.28, 0.49], [2.17, 4.05, 3.45], [9.16, 4.26, 0.98], [9.58, 0.05, 9.43], [9.75, 8.65, 10.68], [7.06, 8.52, 3.04], [3.19, 8.53, 2.75], [0.97, 2.77, 5.32], [2.32, 0.55, 0.07], [0.68, 0.35, 5.05], [6.52, 3.56, 5.18], [1.29, 6.02, 7.75], [2.24, 0.95, 6.67], [2.21, 3.2, 10.26], [7.82, 10.7, 3.77], [8.2, 10.33, 1.27]], "Ta": [[9.5, 9.42, 5.49], [6.67, 6.41, 4.55], [4.87, 1.13, 5.64], [5.41, 8.74, 8.94], [9.19, 2.36, 4.74], [3.87, 5.16, 7.67], [4.53, 2.92, 3.22], [6.5, 9.28, 5.81], [10.32, 7.99, 8.14], [9.71, 8.69, 2.45], [3.74, 2.02, 8.58]]}}, "density": {"method": "The volume that VASP's r²SCAN gave after the learned potential's quench.", "known_error": "Against 31 measured amorphous metals it was 3% high on average, and its root-mean-square error in a change was 9%.", "g_per_cm3": 9.29}}